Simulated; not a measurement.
{"series": "Core levels after adsorption of compounds of Ta on bare cubic TaN(100), distorted", "what_changes": "the ligands", "about": "These values are gathered from the members' own records, and the series may have further members that aren't given here. A pair of members is compared in the methods that have both. The methods disagree on it if two put it in opposite orders, each by more than any stated margin, and it's otherwise too close to tell if one is within that margin. Signs are counted likewise. A percentage is null where the mean size is within the margin. Agreement between methods doesn't show that they're right.", "quantities": [{"quantity": "Ta 4f7/2 binding energy from the Fermi level, in eV", "methods_and_checks": ["Plane-wave PAW DFT in VASP 6.6.1, as the difference of total energies with and without a core hole, corrected on a surface for the hole's periodic images. Each functional takes the same structure, which r²SCAN+rVV10 in our DFT code relaxed, mostly from a learned potential's proposal. Each element's binding energies are tied to one measured line, so the functionals' agreement on their size shows little, and it's their changes between members that test them. The runs have a frozen core, and on our test molecules r²SCAN's 2p shifts of Al, Si, P and S were on average 6 to 7% larger than all-electron PySCF's, by up to 0.6 eV, and some metals' were off by as large a share or more. A small shift whose initial- and final-state parts nearly cancel can be off by a larger one. A member with unlike atoms of an element gives the sort that its note names. Unless the quantity names an element, that atom can be of another element from one member to the next, as the one that binds comes first. Outside metals each face has its own zero, its vacuum level, so a change of binding energy between faces includes that of their potentials, and spectra wouldn't show it as it stands. Members can differ in their site and coverage, and their own records have the known errors."], "members": [{"member": "TaCl5", "note": "4f7/2 of Ta in TaCl5, bonded to 5 Cl, and to N and 2 Ta of the surface; its own record has a doubt; its sort is unchecked against measurements. Here the slab is probably too thin or too distorted, so Ta's lines may be off by 0.8 eV, which can be most of a shift, and others are less sure.", "r²SCAN": 23.77, "RPBE": 23.61, "PBEsol": 23.58}, {"member": "Ta(NMe2)5", "note": "4f7/2 of Ta in Ta(NMe2)5, bonded to 5 N, and to N of the surface; its own record has a doubt; its sort is unchecked against measurements. Here the slab is probably too thin or too distorted, so Ta's lines may be off by 0.8 eV, which can be most of a shift, and others are less sure.", "r²SCAN": 24.56, "RPBE": 24.28, "PBEsol": 24.16}], "agreement": {"margin": 0.1, "all methods": {"on_each_member's_sign": {"agree": 2, "disagree": 0}, "on_each_pair's_order": {"agree": 1, "disagree": 0}}, "RPBE against r²SCAN": {"on_each_member's_sign": {"agree": 2, "disagree": 0}, "on_each_pair's_order": {"agree": 1, "disagree": 0}, "mean_difference": -0.22, "mean_absolute_difference_as_percent_of_the_mean_size": 0.9, "mean_absolute_difference_in_changes_between_members_as_percent_of_their_mean_size": 15.2}, "PBEsol against r²SCAN": {"on_each_member's_sign": {"agree": 2, "disagree": 0}, "on_each_pair's_order": {"agree": 1, "disagree": 0}, "mean_difference": -0.295, "mean_absolute_difference_as_percent_of_the_mean_size": 1.2, "mean_absolute_difference_in_changes_between_members_as_percent_of_their_mean_size": 26.6}}}, {"quantity": "shift of the named atom's line from the free molecule's, in eV", "methods_and_checks": ["Plane-wave PAW DFT in VASP 6.6.1, as the difference of total energies with and without a core hole, corrected on a surface for the hole's periodic images. Each functional takes the same structure, which r²SCAN+rVV10 in our DFT code relaxed, mostly from a learned potential's proposal. Each element's binding energies are tied to one measured line, so the functionals' agreement on their size shows little, and it's their changes between members that test them. The runs have a frozen core, and on our test molecules r²SCAN's 2p shifts of Al, Si, P and S were on average 6 to 7% larger than all-electron PySCF's, by up to 0.6 eV, and some metals' were off by as large a share or more. A small shift whose initial- and final-state parts nearly cancel can be off by a larger one. A member with unlike atoms of an element gives the sort that its note names. Unless the quantity names an element, that atom can be of another element from one member to the next, as the one that binds comes first. Outside metals each face has its own zero, its vacuum level, so a change of binding energy between faces includes that of their potentials, and spectra wouldn't show it as it stands. Members can differ in their site and coverage, and their own records have the known errors."], "members": [{"member": "TaCl5", "note": "4f7/2 of Ta in TaCl5, bonded to 5 Cl, and to N and 2 Ta of the surface; counted from free TaCl5's Ta bonded to 5 Cl; its own record has a doubt; its sort is unchecked against measurements. Here the slab is probably too thin or too distorted, so Ta's lines may be off by 0.8 eV, which can be most of a shift, and others are less sure.", "r²SCAN": -6.8, "RPBE": -6.51, "PBEsol": -6.18}, {"member": "Ta(NMe2)5", "note": "4f7/2 of Ta in Ta(NMe2)5, bonded to 5 N, and to N of the surface; counted from free Ta(NMe2)5's Ta bonded to 5 N; its own record has a doubt; its sort is unchecked against measurements. Here the slab is probably too thin or too distorted, so Ta's lines may be off by 0.8 eV, which can be most of a shift, and others are less sure.", "r²SCAN": -1.53, "RPBE": -1.55, "PBEsol": -1.25}], "agreement": {"margin": 0.1, "all methods": {"on_each_member's_sign": {"agree": 2, "disagree": 0}, "on_each_pair's_order": {"agree": 1, "disagree": 0}}, "RPBE against r²SCAN": {"on_each_member's_sign": {"agree": 2, "disagree": 0}, "on_each_pair's_order": {"agree": 1, "disagree": 0}, "mean_difference": 0.135, "mean_absolute_difference_as_percent_of_the_mean_size": 3.7, "mean_absolute_difference_in_changes_between_members_as_percent_of_their_mean_size": 5.9}, "PBEsol against r²SCAN": {"on_each_member's_sign": {"agree": 2, "disagree": 0}, "on_each_pair's_order": {"agree": 1, "disagree": 0}, "mean_difference": 0.45, "mean_absolute_difference_as_percent_of_the_mean_size": 10.8, "mean_absolute_difference_in_changes_between_members_as_percent_of_their_mean_size": 6.5}}}, {"quantity": "shift from the substrate's own line, of a surface atom that the species has changed, in eV", "methods_and_checks": ["Plane-wave PAW DFT in VASP 6.6.1, as the difference of total energies with and without a core hole, corrected on a surface for the hole's periodic images. Each functional takes the same structure, which r²SCAN+rVV10 in our DFT code relaxed, mostly from a learned potential's proposal. Each element's binding energies are tied to one measured line, so the functionals' agreement on their size shows little, and it's their changes between members that test them. The runs have a frozen core, and on our test molecules r²SCAN's 2p shifts of Al, Si, P and S were on average 6 to 7% larger than all-electron PySCF's, by up to 0.6 eV, and some metals' were off by as large a share or more. A small shift whose initial- and final-state parts nearly cancel can be off by a larger one. A member with unlike atoms of an element gives the sort that its note names. Unless the quantity names an element, that atom can be of another element from one member to the next, as the one that binds comes first. Outside metals each face has its own zero, its vacuum level, so a change of binding energy between faces includes that of their potentials, and spectra wouldn't show it as it stands. Members can differ in their site and coverage, and their own records have the known errors."], "members": [{"member": "TaCl5", "note": "4f7/2 of surface Ta bonded to 5 N, and to Cl and Ta of the species; its own record has a doubt; its sort is unchecked against measurements. Here the slab is probably too thin or too distorted, so Ta's lines may be off by 0.8 eV, which can be most of a shift, and others are less sure.", "r²SCAN": -0.17, "RPBE": -0.19, "PBEsol": -0.19}, {"member": "Ta(NMe2)5", "note": "4f7/2 of surface Ta bonded to 5 N, and to N of the species; its own record has a doubt; its sort is unchecked against measurements. Here the slab is probably too thin or too distorted, so Ta's lines may be off by 0.8 eV, which can be most of a shift, and others are less sure.", "r²SCAN": -0.16, "RPBE": -0.2, "PBEsol": -0.2}], "agreement": {"margin": 0.1, "all methods": {"on_each_member's_sign": {"agree": 2, "disagree": 0}, "on_each_pair's_order": {"agree": 0, "disagree": 0, "too_close_to_tell": 1}}, "RPBE against r²SCAN": {"on_each_member's_sign": {"agree": 2, "disagree": 0}, "on_each_pair's_order": {"agree": 0, "disagree": 0, "too_close_to_tell": 1}, "mean_difference": -0.03, "mean_absolute_difference_as_percent_of_the_mean_size": 18.2, "mean_absolute_difference_in_changes_between_members_as_percent_of_their_mean_size": null}, "PBEsol against r²SCAN": {"on_each_member's_sign": {"agree": 2, "disagree": 0}, "on_each_pair's_order": {"agree": 0, "disagree": 0, "too_close_to_tell": 1}, "mean_difference": -0.03, "mean_absolute_difference_as_percent_of_the_mean_size": 18.2, "mean_absolute_difference_in_changes_between_members_as_percent_of_their_mean_size": null}}}]}